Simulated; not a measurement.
{"formula": "MnPdCu2", "space_group": "P4/mmm", "property": "electric field gradients and quadrupole couplings", "method": {"name": "r²SCAN", "program": "our DFT code", "known_error": "In our tests on 74 crystals, none a known magnet or with a U, 83 quadrupole couplings lay typically 10% from the measured ones, but small ones can be far off, and in four salts with nearly degenerate d orbitals Fe's Mössbauer splittings were mostly 1.6 to 3 times too large."}, "notes": ["The gradients are for atoms at rest. Vzz is the tensor's principal value of largest size. A coupling is the size of eQVzz/h, for the isotope's tabulated quadrupole moment Q (Stone, IAEA, INDC(NDS)-0833, 2021).", "The gradient at Pd is what is left of large parts that cancel. In our repeats of gradients over 0.3 × 10²¹ V/m² that passed our other checks, our DFT code's and VASP's sizes differed by over a quarter at 3 of 36 sites of Pd and 12 of 55 of Pt.", "The gradients are those of the magnetic state, whose order, uneven filling of the orbitals or slight distortion can give a site a gradient or an asymmetry that the structure's symmetry forbids. Where it makes a site's atoms differ, the largest is given. An NQR line leaves out the hyperfine field of that order, which would split it.", "The remaining notes are on the crystal's structure and ground state.", "r²SCAN can give a metal moments that are too large, or that the real one lacks, and can choose the wrong order."], "caution": "Some of these results are doubtful; see the notes after them.", "values": {"sites": {"Mn": {"Vzz_1e21_V_per_m2": 2.4, "asymmetry": 0.0, "isotope": "55Mn", "quadrupole_coupling_size_MHz": 19.1, "highest_NQR_line_MHz": 5.74}, "Pd": {"Vzz_1e21_V_per_m2": -1.53, "asymmetry": 0.0, "isotope": "105Pd", "quadrupole_coupling_size_MHz": 24.5, "highest_NQR_line_MHz": 7.34}, "Cu": {"Vzz_1e21_V_per_m2": 2.79, "asymmetry": 0.39, "Vzz_axis": "at right angles to c", "isotope": "63Cu", "quadrupole_coupling_size_MHz": 14.8, "highest_NQR_line_MHz": 7.61}}}, "structure": {"cell": {"a": 3.755, "c": 3.75}, "sites": [["Mn", "1a", 0, 0, 0], ["Pd", "1c", 0.5, 0.5, 0], ["Cu", "2e", 0, 0.5, 0.5]], "relaxed_in": "r²SCAN", "starting_structure": "a calculated one from the Open Quantum Materials Database"}, "ground_state": {"method": "r²SCAN", "program": "our DFT code", "energy_above_hull_meV_per_atom": 57, "magnetic_order": "ferromagnetic"}, "notes_on_the_results": {"notes": ["By Löwdin's projections, Cu's d orbitals hold 9.77 electrons, and dxy + dx²−y² − (dxz + dyz)/2 − dz² is 0.00, with z along the axis of Vzz. These counts move charge from anions to cations, so they compare only between sites with like neighbours, and to about 0.03 electron. A positive imbalance makes Vzz more positive, but uneven p orbitals, which aren't counted, often outweigh it.", "At Mn and Pd, a coarser mesh of k-points may change the gradient by up to a quarter, or by 0.04 × 10²¹ V/m² where it is small."]}, "run_times": {"this_property": ["Our DFT code, r²SCAN single point with electric field gradients, 2 runs (4 atoms, spin-polarised): 32 s (7,260 k-points) and 77 s (18,522 k-points) on 16 vCPUs (AMD EPYC).", "Our DFT code, r²SCAN single point (4 atoms, 3,888 k-points, spin-polarised): 77 s on 4 vCPUs (Intel Xeon).", "Together these used 34 vCPU-minutes."]}}